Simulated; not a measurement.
{"formula": "TiNb5Pt2", "space_group": "P-4m2", "property": "electric field gradients and quadrupole couplings", "method": {"name": "r²SCAN", "program": "dft", "known_error": "These runs use's own PAW data, which differ from the ground state's."}, "notes": ["The gradients are for atoms at rest. Vzz is the tensor's principal value of largest size. A coupling is the size of eQVzz/h, for the isotope's tabulated quadrupole moment Q (Stone, IAEA, INDC(NDS)-0833, 2021). A site's number counts its element's sites in the structure's order.", "Spin–orbit coupling is left out, which can move the gradients at and beside Pt. In our tests it moved some heavy elements' by next to nothing, and Bi's in Bi₂Se₃ by over half.", "We haven't compared a gradient at Pt with measurement, so the known error doesn't cover it."], "caution": "Some of these results are doubtful; see the notes after them.", "structure": {"cell": {"a": 5.152, "c": 5.137}, "sites": [["Ti", "1a", 0, 0, 0], ["Nb", "1d", 0, 0, 0.5], ["Nb", "4k", 0.2496, 0.5, 0.2516], ["Pt", "2g", 0, 0.5, 0.7593]], "relaxed_in": "r²SCAN", "starting_structure": "a calculated one from the Open Quantum Materials Database"}, "values": {"sites": {"Ti": {"Vzz_1e21_V_per_m2": 0.34, "asymmetry": 0.0, "isotope": "49Ti", "quadrupole_coupling_size_MHz": 2.05, "highest_NQR_line_MHz": 0.44}, "Nb1": {"Vzz_1e21_V_per_m2": 9.94, "asymmetry": 0.0, "isotope": "93Nb", "quadrupole_coupling_size_MHz": 76.9, "highest_NQR_line_MHz": 12.8}, "Nb2": {"Vzz_1e21_V_per_m2": 9.11, "asymmetry": 0.02, "isotope": "93Nb", "quadrupole_coupling_size_MHz": 70.5, "highest_NQR_line_MHz": 11.7}, "Pt": {"Vzz_1e21_V_per_m2": -1.78, "asymmetry": 0.37, "Vzz_axis": "at right angles to c"}}}, "ground_state": {"method": "r²SCAN", "program": "dft", "energy_above_hull_meV_per_atom": 0, "magnetic_order": "none"}, "notes_on_the_results": {"notes": ["By Löwdin's projections in the DFT code, Pt's d orbitals hold 8.75 electrons, and dxy + dx²−y² − (dxz + dyz)/2 − dz² is +0.01, with z along the axis of Vzz. These counts move charge from anions to cations, so they compare only between sites with like neighbours, and to about 0.03 electron. A positive imbalance makes Vzz more positive, but uneven p orbitals, which aren't counted, often outweigh it.", "The gradient at Pt is what is left of large parts that cancel.", "At Ti, Nb1 and Nb2, a coarser mesh of k-points may change the gradient by up to a quarter, or by 0.04 × 10²¹ V/m² where it is small."]}, "run_times": {"this_property": ["r²SCAN single point with electric field gradients (8 atoms, 2,662 k-points): 86 s on 4 vCPUs (Intel Xeon).", "r²SCAN single point with electric field gradients on a coarser k-mesh as a check (8 atoms, 1,372 k-points): 1.8 min on 4 vCPUs (Intel Xeon).", "r²SCAN single point (8 atoms, 640 k-points): 47 s on 4 vCPUs (AMD EPYC).", "Together these used 16 vCPU-minutes."]}}